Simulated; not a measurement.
{"formula": "C12H8Ag2FeN8", "space_group": "C2/c", "property": "electric field gradients and quadrupole couplings", "method": {"name": "r²SCAN+rVV10", "program": "dft", "known_error": "In our tests on 74 crystals, 83 quadrupole couplings of various elements lay typically 10% from the measured ones, and within 25% four times in five, though small ones can be far off."}, "notes": ["The gradients are for atoms at rest. Vzz is the tensor's principal value of largest size. A coupling is the size of eQVzz/h, for the isotope's tabulated quadrupole moment Q (Stone, IAEA, INDC(NDS)-0833, 2021). A site's number counts its element's sites in the structure's order.", "Our tests had no ²H, and no ¹⁴N in a molecule. Where water or a CH₃, NH₃ or NH₄ group turns, a measured coupling is an average, and can be far smaller.", "The remaining notes are on the crystal's structure and ground state.", "The gap in r²SCAN+rVV10 is typically 20 to 30% too narrow, by our tests."], "caution": "Some of these results are doubtful; see the notes after them.", "values": {"sites": {"Ag1": {"Vzz_1e21_V_per_m2": -16.8, "asymmetry": 0.21}, "Ag2": {"Vzz_1e21_V_per_m2": -30.8, "asymmetry": 0.17}, "Fe": {"Vzz_1e21_V_per_m2": 3.68, "asymmetry": 0.96}, "C1": {"Vzz_1e21_V_per_m2": 3.05, "asymmetry": 0.08}, "C2": {"Vzz_1e21_V_per_m2": 3.06, "asymmetry": 0.97}, "C3": {"Vzz_1e21_V_per_m2": 3.62, "asymmetry": 0.64}, "C4": {"Vzz_1e21_V_per_m2": 3.85, "asymmetry": 0.76}, "C5": {"Vzz_1e21_V_per_m2": -5.74, "asymmetry": 0.05}, "C6": {"Vzz_1e21_V_per_m2": -5.63, "asymmetry": 0.02}, "N1": {"Vzz_1e21_V_per_m2": -5.4, "asymmetry": 0.04, "Vzz_axis": "towards a neighbouring C", "isotope": "14N", "quadrupole_coupling_size_MHz": 2.67, "highest_NQR_line_MHz": 2.03}, "N2": {"Vzz_1e21_V_per_m2": -5.62, "asymmetry": 0.19, "Vzz_axis": "at 58° to its shortest bond (to C)", "isotope": "14N", "quadrupole_coupling_size_MHz": 2.78, "highest_NQR_line_MHz": 2.21}, "N3": {"Vzz_1e21_V_per_m2": -5.5, "asymmetry": 0.05, "Vzz_axis": "towards a neighbouring C", "isotope": "14N", "quadrupole_coupling_size_MHz": 2.72, "highest_NQR_line_MHz": 2.07}, "N4": {"Vzz_1e21_V_per_m2": -8.35, "asymmetry": 0.29, "Vzz_axis": "at 60° to its shortest bond (to C)", "isotope": "14N", "quadrupole_coupling_size_MHz": 4.13, "highest_NQR_line_MHz": 3.4}, "H1": {"Vzz_1e21_V_per_m2": 2.79, "asymmetry": 0.08, "isotope": "2H", "quadrupole_coupling_size_MHz": 0.193, "highest_NQR_line_MHz": 0.148}, "H2": {"Vzz_1e21_V_per_m2": 2.88, "asymmetry": 0.04, "isotope": "2H", "quadrupole_coupling_size_MHz": 0.199, "highest_NQR_line_MHz": 0.151}, "H3": {"Vzz_1e21_V_per_m2": 2.73, "asymmetry": 0.05, "isotope": "2H", "quadrupole_coupling_size_MHz": 0.189, "highest_NQR_line_MHz": 0.144}, "H4": {"Vzz_1e21_V_per_m2": 2.81, "asymmetry": 0.05, "isotope": "2H", "quadrupole_coupling_size_MHz": 0.194, "highest_NQR_line_MHz": 0.148}}}, "structure": {"cell": {"a": 6.813, "b": 15.628, "c": 13.19, "beta": 97.88}, "sites": [["Ag", "4e", 0, 0.3302, 0.25], ["Ag", "4e", 0, 0.5131, 0.25], ["Fe", "4a", 0, 0, 0], ["C", "8f", 0.0467, 0.314, 0.9236], ["C", "8f", 0.0851, 0.1582, 0.1156], ["C", "8f", 0.1398, 0.257, 0.8659], ["C", "8f", 0.1507, 0.3865, 0.9596], ["C", "8f", 0.2139, 0.3795, 0.3681], ["C", "8f", 0.2348, 0.4831, 0.6676], ["N", "8f", 0.156, 0.0075, 0.392], ["N", "8f", 0.162, 0.0997, 0.0575], ["N", "8f", 0.1772, 0.0775, 0.5781], ["N", "8f", 0.1766, 0.2275, 0.1553], ["H", "8f", 0.0645, 0.1471, 0.3691], ["H", "8f", 0.102, 0.3032, 0.559], ["H", "8f", 0.0699, 0.1979, 0.8365], ["H", "8f", 0.0861, 0.4336, 1.0051]], "relaxed_in": "r²SCAN+rVV10", "starting_structure": "a measured one from the Crystallography Open Database"}, "ground_state": {"method": "r²SCAN+rVV10", "program": "dft", "energy_above_hull_meV_per_atom": 286, "magnetic_order": "none"}, "notes_on_the_results": {"notes": ["By Löwdin's projections, N2's p orbital along the axis of Vzz holds 1.49 electrons, and the two across it 1.20 each on average; N3's p orbital along the axis of Vzz holds 1.43 electrons, and the two across it 1.23 each on average; N4's p orbital along the axis of Vzz holds 1.60 electrons, and the two across it 1.16 each on average. These counts move charge from anions to cations, so they compare only between sites with like neighbours, and to about 0.03 electron. In our tests such counts followed large changes of a gradient, but not always those of about 10%.", "Where the asymmetry is near 1, Vzz's sign and axis say little.", "The remaining notes are on the crystal's structure and ground state.", "Its volume ends 12% smaller and its cell's c ends 7% shorter than in the measured structure from which it began, which is beyond the usual error.", "An atom of Fe has a shortest bond of 1.89 Å, against 2.12 in the starting structure. So it may have ended in a lower spin state than the real crystal's, and then the structure, moments and gap aren't the real one's."]}, "run_times": {"this_property": ["r²SCAN+rVV10 single point with electric field gradients (62 atoms, 75 k-points): 36 s on 16 vCPUs (AMD EPYC).", "r²SCAN+rVV10 single point (62 atoms, 75 k-points): 76 s on 16 vCPUs (AMD EPYC).", "Together these used 30 vCPU-minutes."]}}